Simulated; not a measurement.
{"material": "amorphous In₀.₈La₀.₂O₁.₅ on 4H-SiC", "family": "amorphous insulators on GaN and silicon carbide", "design": {"channel": "4H-SiC", "host": "In", "guest": "La", "share": 0.2, "nitrogen": 0}, "what": "one periodic stack of amorphous In₀.₈La₀.₂O₁.₅ and 4H-SiC(0001), with two interfaces", "formula": "In32La8C120H24O72Si120", "method": "Quenched from the melt with the learned potential PET-MAD, and partly relaxed in r²SCAN with the channel's inner planes held. The barriers use this stack's line-up, HSE06 edges for the channel, and dielectric-dependent PBE0 edges for the vibrating glass. The channel is two mirrored halves, whose backs are capped with hydrogen and face each other across a gap.", "check_against_measurements": {"summary": "Barriers for holes were compared with 18 photoemission values from three groups, mostly of simple oxides on GaN. A change of insulator within one group's values was 0.63 eV off, against 1.03 eV for predicting no change, but among the metal oxides alone it was hardly better than predicting no change. Barriers for electrons failed the same check (1.6 eV off, no better than no change), and oxynitrides, the interface's own dipole and the other properties are unchecked.", "properties": {"barrier for holes": {"bar": "missed, with an error in a change of 0.63 eV, where 0.5 was allowed and predicting no change gives 1.03", "least_change_taken_as_resolved": "0.65 eV"}}, "failed": {"barrier for electrons": "an error in a change of 1.63 eV, against a bar of 0.50 and 1.60 for predicting no change"}}, "known_limit": "Against 12 measured cases on GaN and SiC, ten of this method's conduction edges were within about 0.8 eV, as often high as low. MgO's was about 3 eV too low, and that of an oxide of Al and Ti 1.5 eV too high. So a change in the barrier for electrons between insulators was no better than predicting none.", "caveats": ["By our own rule, a cell is partly crystallised if its cations' strongest Bragg peak is over half a perfect crystal's. Glassy ones have 0.15 to 0.4 of it, and some lie between.", "The hybrid's gaps of these glasses can miss those of real films by about 2 eV either way. Silica's is 9.9 eV against a measured 8.9 (Afanas'ev and Stesmans, 2000), and MgO's barriers on GaN are 2.3 eV for holes and 0.1 for electrons, against a measured 1.2 and 2.8 (Supardan and colleagues, 2019)."], "quench_ps": 13.8, "partly_crystallised": false, "strongest_bragg_peak_of_the_cations": 0.26, "barriers_ev": {"electrons": -2.0, "holes": 2.041}, "r2scan_gap_at_one_k_point_ev": 1.144, "largest_force_left_ev_angstrom": 0.145, "structure_from_learned_potential": {"lattice_angstrom": [[9.228, 5.328, 0.0], [-9.228, 5.328, 0.0], [0.0, 0.0, 45.495]], "sites_fractional": [["Si", 0.9988, 0.5018, 0.6025], ["Si", 0.1661, 0.8389, 0.6017], ["Si", 0.9948, 0.0001, 0.6029], ["Si", 0.1634, 0.33, 0.6039], ["Si", 0.33, 0.6714, 0.602], ["Si", 0.3332, 0.168, 0.603], ["Si", 0.4958, 0.5019, 0.6025], ["Si", 0.6636, 0.836, 0.602], ["Si", 0.4977, 0.002, 0.6021], ["Si", 0.6625, 0.335, 0.6042], ["Si", 0.8299, 0.6661, 0.6018], ["Si", 0.8308, 0.1686, 0.6031], ["C", 0.1634, 0.6696, 0.5884], ["C", 0.3321, 0.002, 0.5881], ["C", 0.1642, 0.1654, 0.5891], ["C", 0.3288, 0.5011, 0.5894], ["C", 0.4982, 0.8351, 0.5881], ["C", 0.4987, 0.3362, 0.5891], ["C", 0.6646, 0.6683, 0.5887], ["C", 0.8304, 0.0015, 0.5886], ["C", 0.6644, 0.17, 0.5891], ["C", 0.8307, 0.4997, 0.5893], ["C", 0.9966, 0.8339, 0.5887], ["C", 0.9995, 0.3352, 0.5893], ["Si", 0.1661, 0.6671, 0.547], ["Si", 0.3332, 0.0004, 0.5469], ["Si", 0.1662, 0.1664, 0.5475], ["Si", 0.3322, 0.4998, 0.5475], ["Si", 0.4999, 0.8337, 0.5469], ["Si", 0.4999, 0.3337, 0.5474], ["Si", 0.6664, 0.6669, 0.5471], ["Si", 0.8329, 0.0004, 0.5472], ["Si", 0.6662, 0.1676, 0.5475], ["Si", 0.8326, 0.4994, 0.5473], ["Si", 0.9994, 0.8335, 0.5471], ["Si", 0.0001, 0.3337, 0.5475], ["C", 0.1667, 0.5, 0.5333], ["C", 0.3333, 0.8333, 0.5333], ["C", 0.1667, 1.0, 0.5333], ["C", 0.3333, 0.3333, 0.5333], ["C", 0.5, 0.6667, 0.5333], ["C", 0.5, 0.1667, 0.5333], ["C", 0.6667, 0.5, 0.5333], ["C", 0.8333, 0.8333, 0.5333], ["C", 0.6667, 1.0, 0.5333], ["C", 0.8333, 0.3333, 0.5333], ["C", 0.0, 0.6667, 0.5333], ["C", 0.0, 0.1667, 0.5333], ["Si", 0.1667, 0.5, 0.4917], ["Si", 0.3333, 0.8333, 0.4917], ["Si", 0.1667, 1.0, 0.4917], ["Si", 0.3333, 0.3333, 0.4917], ["Si", 0.5, 0.6667, 0.4917], ["Si", 0.5, 0.1667, 0.4917], ["Si", 0.6667, 0.5, 0.4917], ["Si", 0.8333, 0.8333, 0.4917], ["Si", 0.6667, 1.0, 0.4917], ["Si", 0.8333, 0.3333, 0.4917], ["Si", 0.0, 0.6667, 0.4917], ["Si", 0.0, 0.1667, 0.4917], ["C", 0.1667, 0.6667, 0.4778], ["C", 0.3333, 0.0, 0.4778], ["C", 0.1667, 0.1667, 0.4778], ["C", 0.3333, 0.5, 0.4778], ["C", 0.5, 0.8333, 0.4778], ["C", 0.5, 0.3333, 0.4778], ["C", 0.6667, 0.6667, 0.4778], ["C", 0.8333, 0.0, 0.4778], ["C", 0.6667, 0.1667, 0.4778], ["C", 0.8333, 0.5, 0.4778], ["C", 0.0, 0.8333, 0.4778], ["C", 0.0, 0.3333, 0.4778], ["Si", 0.1667, 0.6667, 0.4363], ["Si", 0.3333, 0.0, 0.4363], ["Si", 0.1667, 0.1667, 0.4363], ["Si", 0.3333, 0.5, 0.4363], ["Si", 0.5, 0.8333, 0.4363], ["Si", 0.5, 0.3333, 0.4363], ["Si", 0.6667, 0.6667, 0.4363], ["Si", 0.8333, 0.0, 0.4363], ["Si", 0.6667, 0.1667, 0.4363], ["Si", 0.8333, 0.5, 0.4363], ["Si", 0.0, 0.8333, 0.4363], ["Si", 0.0, 0.3333, 0.4363], ["C", 1.0, 0.5, 0.4226], ["C", 0.1667, 0.8333, 0.4226], ["C", 0.0, 0.0, 0.4226], ["C", 0.1667, 0.3333, 0.4226], ["C", 0.3333, 0.6667, 0.4226], ["C", 0.3333, 0.1667, 0.4226], ["C", 0.5, 0.5, 0.4226], ["C", 0.6667, 0.8333, 0.4226], ["C", 0.5, 1.0, 0.4226], ["C", 0.6667, 0.3333, 0.4226], ["C", 0.8333, 0.6667, 0.4226], ["C", 0.8333, 0.1667, 0.4226], ["Si", 1.0, 0.5, 0.381], ["Si", 0.1667, 0.8333, 0.381], ["Si", 0.0, 0.0, 0.381], ["Si", 0.1667, 0.3333, 0.381], ["Si", 0.3333, 0.6667, 0.381], ["Si", 0.3333, 0.1667, 0.381], ["Si", 0.5, 0.5, 0.381], ["Si", 0.6667, 0.8333, 0.381], ["Si", 0.5, 1.0, 0.381], ["Si", 0.6667, 0.3333, 0.381], ["Si", 0.8333, 0.6667, 0.381], ["Si", 0.8333, 0.1667, 0.381], ["C", 0.1667, 0.6667, 0.3671], ["C", 0.3333, 0.0, 0.3671], ["C", 0.1667, 0.1667, 0.3671], ["C", 0.3333, 0.5, 0.3671], ["C", 0.5, 0.8333, 0.3671], ["C", 0.5, 0.3333, 0.3671], ["C", 0.6667, 0.6667, 0.3671], ["C", 0.8333, 0.0, 0.3671], ["C", 0.6667, 0.1667, 0.3671], ["C", 0.8333, 0.5, 0.3671], ["C", 0.0, 0.8333, 0.3671], ["C", 0.0, 0.3333, 0.3671], ["H", 0.1667, 0.6667, 0.3436], ["H", 0.3333, 0.0, 0.3436], ["H", 0.1667, 0.1667, 0.3436], ["H", 0.3333, 0.5, 0.3436], ["H", 0.5, 0.8333, 0.3436], ["H", 0.5, 0.3333, 0.3436], ["H", 0.6667, 0.6667, 0.3436], ["H", 0.8333, 0.0, 0.3436], ["H", 0.6667, 0.1667, 0.3436], ["H", 0.8333, 0.5, 0.3436], ["H", 0.0, 0.8333, 0.3436], ["H", 0.0, 0.3333, 0.3436], ["Si", 0.9963, 0.5003, 0.9995], ["Si", 0.1707, 0.8371, 0.0005], ["Si", 0.995, 0.9948, 0.0009], ["Si", 0.1675, 0.3404, 0.0007], ["Si", 0.3352, 0.6703, 0.9993], ["Si", 0.3261, 0.1666, 0.0005], ["Si", 0.4974, 0.4989, 0.9995], ["Si", 0.6671, 0.835, 0.9988], ["Si", 0.5055, 0.0037, 1.0], ["Si", 0.662, 0.3307, 0.0001], ["Si", 0.8339, 0.6675, 0.9997], ["Si", 0.837, 0.1678, 0.9995], ["C", 0.1659, 0.6663, 0.0132], ["C", 0.3366, 0.0036, 0.0136], ["C", 0.1613, 0.1678, 0.0141], ["C", 0.3352, 0.5042, 0.0139], ["C", 0.5011, 0.8347, 0.0134], ["C", 0.4965, 0.3325, 0.0137], ["C", 0.6664, 0.6674, 0.0126], ["C", 0.8305, 0.9991, 0.0141], ["C", 0.6699, 0.1689, 0.0138], ["C", 0.8302, 0.4993, 0.0132], ["C", 0.0007, 0.831, 0.0143], ["C", 0.9992, 0.3364, 0.0138], ["Si", 0.1664, 0.6662, 0.055], ["Si", 0.3342, 0.0007, 0.0552], ["Si", 0.1656, 0.167, 0.0553], ["Si", 0.3339, 0.501, 0.0553], ["Si", 0.5004, 0.8334, 0.055], ["Si", 0.4993, 0.3331, 0.0552], ["Si", 0.6667, 0.6671, 0.0548], ["Si", 0.8324, 0.9998, 0.0552], ["Si", 0.6674, 0.1669, 0.0552], ["Si", 0.833, 0.4999, 0.0551], ["Si", 0.0, 0.8326, 0.0555], ["Si", 0.9997, 0.3338, 0.0552], ["C", 0.1667, 0.5, 0.0691], ["C", 0.3333, 0.8333, 0.0691], ["C", 0.1667, 1.0, 0.0691], ["C", 0.3333, 0.3333, 0.0691], ["C", 0.5, 0.6667, 0.0691], ["C", 0.5, 0.1667, 0.0691], ["C", 0.6667, 0.5, 0.0691], ["C", 0.8333, 0.8333, 0.0691], ["C", 0.6667, 1.0, 0.0691], ["C", 0.8333, 0.3333, 0.0691], ["C", 0.0, 0.6667, 0.0691], ["C", 0.0, 0.1667, 0.0691], ["Si", 0.1667, 0.5, 0.1107], ["Si", 0.3333, 0.8333, 0.1107], ["Si", 0.1667, 1.0, 0.1107], ["Si", 0.3333, 0.3333, 0.1107], ["Si", 0.5, 0.6667, 0.1107], ["Si", 0.5, 0.1667, 0.1107], ["Si", 0.6667, 0.5, 0.1107], ["Si", 0.8333, 0.8333, 0.1107], ["Si", 0.6667, 1.0, 0.1107], ["Si", 0.8333, 0.3333, 0.1107], ["Si", 0.0, 0.6667, 0.1107], ["Si", 0.0, 0.1667, 0.1107], ["C", 0.1667, 0.6667, 0.1245], ["C", 0.3333, 0.0, 0.1245], ["C", 0.1667, 0.1667, 0.1245], ["C", 0.3333, 0.5, 0.1245], ["C", 0.5, 0.8333, 0.1245], ["C", 0.5, 0.3333, 0.1245], ["C", 0.6667, 0.6667, 0.1245], ["C", 0.8333, 0.0, 0.1245], ["C", 0.6667, 0.1667, 0.1245], ["C", 0.8333, 0.5, 0.1245], ["C", 0.0, 0.8333, 0.1245], ["C", 0.0, 0.3333, 0.1245], ["Si", 0.1667, 0.6667, 0.166], ["Si", 0.3333, 0.0, 0.166], ["Si", 0.1667, 0.1667, 0.166], ["Si", 0.3333, 0.5, 0.166], ["Si", 0.5, 0.8333, 0.166], ["Si", 0.5, 0.3333, 0.166], ["Si", 0.6667, 0.6667, 0.166], ["Si", 0.8333, 0.0, 0.166], ["Si", 0.6667, 0.1667, 0.166], ["Si", 0.8333, 0.5, 0.166], ["Si", 0.0, 0.8333, 0.166], ["Si", 0.0, 0.3333, 0.166], ["C", 1.0, 0.5, 0.1797], ["C", 0.1667, 0.8333, 0.1797], ["C", 0.0, 0.0, 0.1797], ["C", 0.1667, 0.3333, 0.1797], ["C", 0.3333, 0.6667, 0.1797], ["C", 0.3333, 0.1667, 0.1797], ["C", 0.5, 0.5, 0.1797], ["C", 0.6667, 0.8333, 0.1797], ["C", 0.5, 1.0, 0.1797], ["C", 0.6667, 0.3333, 0.1797], ["C", 0.8333, 0.6667, 0.1797], ["C", 0.8333, 0.1667, 0.1797], ["Si", 1.0, 0.5, 0.2214], ["Si", 0.1667, 0.8333, 0.2214], ["Si", 0.0, 0.0, 0.2214], ["Si", 0.1667, 0.3333, 0.2214], ["Si", 0.3333, 0.6667, 0.2214], ["Si", 0.3333, 0.1667, 0.2214], ["Si", 0.5, 0.5, 0.2214], ["Si", 0.6667, 0.8333, 0.2214], ["Si", 0.5, 1.0, 0.2214], ["Si", 0.6667, 0.3333, 0.2214], ["Si", 0.8333, 0.6667, 0.2214], ["Si", 0.8333, 0.1667, 0.2214], ["C", 0.1667, 0.6667, 0.2352], ["C", 0.3333, 0.0, 0.2352], ["C", 0.1667, 0.1667, 0.2352], ["C", 0.3333, 0.5, 0.2352], ["C", 0.5, 0.8333, 0.2352], ["C", 0.5, 0.3333, 0.2352], ["C", 0.6667, 0.6667, 0.2352], ["C", 0.8333, 0.0, 0.2352], ["C", 0.6667, 0.1667, 0.2352], ["C", 0.8333, 0.5, 0.2352], ["C", 0.0, 0.8333, 0.2352], ["C", 0.0, 0.3333, 0.2352], ["H", 0.1667, 0.6667, 0.2588], ["H", 0.3333, 0.0, 0.2588], ["H", 0.1667, 0.1667, 0.2588], ["H", 0.3333, 0.5, 0.2588], ["H", 0.5, 0.8333, 0.2588], ["H", 0.5, 0.3333, 0.2588], ["H", 0.6667, 0.6667, 0.2588], ["H", 0.8333, 0.0, 0.2588], ["H", 0.6667, 0.1667, 0.2588], ["H", 0.8333, 0.5, 0.2588], ["H", 0.0, 0.8333, 0.2588], ["H", 0.0, 0.3333, 0.2588], ["O", 0.8285, 0.171, 0.6383], ["O", 0.1491, 0.7127, 0.6948], ["O", 0.122, 0.6039, 0.8108], ["O", 0.5181, 0.8741, 0.6922], ["O", 0.6483, 0.3219, 0.9641], ["O", 0.8374, 0.6156, 0.8431], ["In", 0.571, 0.4297, 0.6715], ["In", 0.1683, 0.5249, 0.9371], ["O", 0.6337, 0.6453, 0.6899], ["O", 0.4801, 0.8702, 0.809], ["O", 0.4258, 0.6863, 0.7461], ["O", 0.8334, 0.664, 0.9628], ["In", 0.7633, 0.3894, 0.8249], ["O", 0.4934, 0.1099, 0.7602], ["O", 0.1717, 0.3606, 0.9651], ["O", 0.2672, 0.4562, 0.796], ["O", 0.0848, 0.9416, 0.8522], ["In", 0.4571, 0.2813, 0.9351], ["O", 0.0384, 0.8815, 0.7916], ["In", 0.4576, 0.4422, 0.8034], ["La", 0.0851, 0.1547, 0.9342], ["O", 0.6929, 0.72, 0.893], ["O", 0.4942, 0.5111, 0.6383], ["In", 0.6568, 0.5137, 0.8721], ["La", 0.0968, 0.6605, 0.8617], ["In", 0.1733, 0.22, 0.765], ["O", 0.338, 0.6803, 0.963], ["La", 0.0528, 0.7958, 0.739], ["O", 0.6576, 0.8337, 0.6385], ["O", 0.1903, 0.7122, 0.914], ["In", 0.0477, 0.0551, 0.8195], ["O", 0.9811, 0.9724, 0.9661], ["O", 0.6696, 0.4666, 0.7946], ["O", 0.387, 0.0337, 0.6984], ["O", 0.0627, 0.9294, 0.9093], ["O", 0.3391, 0.1679, 0.6385], ["O", 0.4578, 0.4071, 0.7536], ["O", 0.3275, 0.6866, 0.6378], ["O", 0.1369, 0.3565, 0.7392], ["La", 0.1796, 0.1056, 0.6743], ["In", 0.2662, 0.4057, 0.8716], ["In", 0.3322, 0.8581, 0.6684], ["O", 0.3031, 0.1665, 0.965], ["O", 0.9884, 0.5032, 0.9625], ["La", 0.5329, 0.7778, 0.8532], ["O", 0.6266, 0.4566, 0.9162], ["In", 0.312, 0.673, 0.7866], ["O", 0.1901, 0.0826, 0.7352], ["O", 0.7471, 0.221, 0.9078], ["O", 0.6587, 0.3381, 0.6408], ["O", 0.6029, 0.3034, 0.8569], ["In", 0.6963, 0.4885, 0.7475], ["In", 0.3691, 0.8793, 0.9338], ["O", 0.8264, 0.6607, 0.6387], ["In", 0.3498, 0.4798, 0.7241], ["In", 0.658, 0.6559, 0.9378], ["O", 0.2692, 0.8206, 0.7614], ["In", 0.7194, 0.0487, 0.8025], ["O", 0.3601, 0.9728, 0.8547], ["O", 0.5379, 0.9092, 0.9031], ["O", 0.9073, 0.2981, 0.6937], ["O", 0.4731, 0.4968, 0.8502], ["O", 0.0815, 0.2433, 0.8481], ["In", 0.4595, 0.922, 0.7343], ["O", 0.667, 0.8327, 0.9618], ["In", 0.0221, 0.7518, 0.9343], ["O", 0.9834, 0.9901, 0.6389], ["La", 0.3246, 0.9915, 0.8012], ["O", 0.1864, 0.848, 0.9648], ["La", 0.6709, 0.1574, 0.6728], ["O", 0.6821, 0.9857, 0.7571], ["O", 0.9805, 0.1615, 0.7896], ["O", 0.2849, 0.5409, 0.6878], ["La", 0.9048, 0.3199, 0.7431], ["O", 0.4147, 0.0851, 0.9132], ["In", 0.0009, 0.6823, 0.664], ["O", 0.8735, 0.0457, 0.9018], ["O", 0.5954, 0.682, 0.8014], ["O", 0.7089, 0.081, 0.8486], ["O", 0.2954, 0.6131, 0.8646], ["O", 0.4948, 0.4931, 0.9633], ["In", 0.4781, 0.6762, 0.6664], ["O", 0.1577, 0.3133, 0.6398], ["In", 0.6382, 0.7737, 0.7585], ["In", 0.5619, 0.1049, 0.8769], ["O", 0.8236, 0.2808, 0.7957], ["O", 0.6421, 0.35, 0.7092], ["O", 0.5249, 0.0074, 0.9642], ["O", 0.0023, 0.5105, 0.6391], ["O", 0.8524, 0.169, 0.9637], ["In", 0.9026, 0.2258, 0.8759], ["O", 0.1674, 0.8485, 0.6381], ["O", 0.4954, 0.0015, 0.6378], ["O", 0.0975, 0.3695, 0.9047], ["O", 0.7921, 0.716, 0.7546], ["O", 0.373, 0.3239, 0.6955], ["In", 0.7056, 0.0229, 0.9336], ["O", 0.9101, 0.5335, 0.7457], ["O", 0.8198, 0.9013, 0.8326], ["O", 0.9095, 0.587, 0.9033], ["O", 0.9766, 0.8443, 0.6907], ["In", 0.8024, 0.4107, 0.9307], ["In", 0.8935, 0.8861, 0.877], ["In", 0.0867, 0.416, 0.6682], ["O", 0.282, 0.1972, 0.8026], ["In", 0.0535, 0.3761, 0.8139], ["O", 0.2976, 0.2574, 0.899], ["In", 0.2532, 0.0523, 0.8816], ["In", 0.8191, 0.7227, 0.8053], ["O", 0.9398, 0.407, 0.8512], ["In", 0.8088, 0.8206, 0.6651], ["In", 0.4224, 0.2026, 0.7283]]}, "structure_after_r2scan": {"lattice_angstrom": [[9.228, 5.328, 0.0], [-9.228, 5.328, 0.0], [0.0, 0.0, 45.495]], "sites_fractional": [["Si", 0.9998, 0.5004, 0.6024], ["Si", 0.168, 0.8382, 0.6016], ["Si", 0.9958, 0.9988, 0.6027], ["Si", 0.1647, 0.3293, 0.6037], ["Si", 0.3312, 0.6699, 0.6019], ["Si", 0.3345, 0.1673, 0.6027], ["Si", 0.4973, 0.5007, 0.6021], ["Si", 0.6653, 0.8344, 0.6018], ["Si", 0.4995, 0.0009, 0.6019], ["Si", 0.6639, 0.3335, 0.6036], ["Si", 0.8313, 0.6649, 0.6016], ["Si", 0.8325, 0.1673, 0.6027], ["C", 0.1645, 0.6685, 0.5886], ["C", 0.3338, 0.0015, 0.5881], ["C", 0.1652, 0.1647, 0.5892], ["C", 0.3301, 0.5002, 0.5894], ["C", 0.4994, 0.8339, 0.5882], ["C", 0.4997, 0.3352, 0.5889], ["C", 0.6659, 0.6671, 0.5886], ["C", 0.8317, 0.0004, 0.5885], ["C", 0.6659, 0.1687, 0.5889], ["C", 0.8321, 0.4988, 0.5892], ["C", 0.9981, 0.833, 0.5888], ["C", 0.0007, 0.3344, 0.5892], ["Si", 0.1662, 0.6668, 0.547], ["Si", 0.3334, 0.0003, 0.5469], ["Si", 0.1663, 0.1662, 0.5475], ["Si", 0.3323, 0.4997, 0.5475], ["Si", 0.5001, 0.8334, 0.5469], ["Si", 0.5001, 0.3335, 0.5473], ["Si", 0.6666, 0.6667, 0.547], ["Si", 0.833, 0.0, 0.5471], ["Si", 0.6665, 0.1672, 0.5474], ["Si", 0.8329, 0.4993, 0.5473], ["Si", 0.9997, 0.8333, 0.5471], ["Si", 0.0004, 0.3336, 0.5475], ["C", 0.1667, 0.5, 0.5333], ["C", 0.3333, 0.8333, 0.5333], ["C", 0.1667, 1.0, 0.5333], ["C", 0.3333, 0.3333, 0.5333], ["C", 0.5, 0.6667, 0.5333], ["C", 0.5, 0.1667, 0.5333], ["C", 0.6667, 0.5, 0.5333], ["C", 0.8333, 0.8333, 0.5333], ["C", 0.6667, 1.0, 0.5333], ["C", 0.8333, 0.3333, 0.5333], ["C", 0.0, 0.6667, 0.5333], ["C", 0.0, 0.1667, 0.5333], ["Si", 0.1667, 0.5, 0.4917], ["Si", 0.3333, 0.8333, 0.4917], ["Si", 0.1667, 1.0, 0.4917], ["Si", 0.3333, 0.3333, 0.4917], ["Si", 0.5, 0.6667, 0.4917], ["Si", 0.5, 0.1667, 0.4917], ["Si", 0.6667, 0.5, 0.4917], ["Si", 0.8333, 0.8333, 0.4917], ["Si", 0.6667, 1.0, 0.4917], ["Si", 0.8333, 0.3333, 0.4917], ["Si", 0.0, 0.6667, 0.4917], ["Si", 0.0, 0.1667, 0.4917], ["C", 0.1667, 0.6667, 0.4778], ["C", 0.3333, 0.0, 0.4778], ["C", 0.1667, 0.1667, 0.4778], ["C", 0.3333, 0.5, 0.4778], ["C", 0.5, 0.8333, 0.4778], ["C", 0.5, 0.3333, 0.4778], ["C", 0.6667, 0.6667, 0.4778], ["C", 0.8333, 0.0, 0.4778], ["C", 0.6667, 0.1667, 0.4778], ["C", 0.8333, 0.5, 0.4778], ["C", 0.0, 0.8333, 0.4778], ["C", 0.0, 0.3333, 0.4778], ["Si", 0.1667, 0.6667, 0.4363], ["Si", 0.3333, 0.0, 0.4363], ["Si", 0.1667, 0.1667, 0.4363], ["Si", 0.3333, 0.5, 0.4363], ["Si", 0.5, 0.8333, 0.4363], ["Si", 0.5, 0.3333, 0.4363], ["Si", 0.6667, 0.6667, 0.4363], ["Si", 0.8333, 0.0, 0.4363], ["Si", 0.6667, 0.1667, 0.4363], ["Si", 0.8333, 0.5, 0.4363], ["Si", 0.0, 0.8333, 0.4363], ["Si", 0.0, 0.3333, 0.4363], ["C", 1.0, 0.5, 0.4226], ["C", 0.1667, 0.8333, 0.4226], ["C", 0.0, 0.0, 0.4226], ["C", 0.1667, 0.3333, 0.4226], ["C", 0.3333, 0.6667, 0.4226], ["C", 0.3333, 0.1667, 0.4226], ["C", 0.5, 0.5, 0.4226], ["C", 0.6667, 0.8333, 0.4226], ["C", 0.5, 1.0, 0.4226], ["C", 0.6667, 0.3333, 0.4226], ["C", 0.8333, 0.6667, 0.4226], ["C", 0.8333, 0.1667, 0.4226], ["Si", 1.0, 0.5, 0.381], ["Si", 0.1667, 0.8333, 0.381], ["Si", 0.0, 0.0, 0.381], ["Si", 0.1667, 0.3333, 0.381], ["Si", 0.3333, 0.6667, 0.381], ["Si", 0.3333, 0.1667, 0.381], ["Si", 0.5, 0.5, 0.381], ["Si", 0.6667, 0.8333, 0.381], ["Si", 0.5, 1.0, 0.381], ["Si", 0.6667, 0.3333, 0.381], ["Si", 0.8333, 0.6667, 0.381], ["Si", 0.8333, 0.1667, 0.381], ["C", 0.1667, 0.6667, 0.3671], ["C", 0.3333, 0.0, 0.3671], ["C", 0.1667, 0.1667, 0.3671], ["C", 0.3333, 0.5, 0.3671], ["C", 0.5, 0.8333, 0.3671], ["C", 0.5, 0.3333, 0.3671], ["C", 0.6667, 0.6667, 0.3671], ["C", 0.8333, 0.0, 0.3671], ["C", 0.6667, 0.1667, 0.3671], ["C", 0.8333, 0.5, 0.3671], ["C", 0.0, 0.8333, 0.3671], ["C", 0.0, 0.3333, 0.3671], ["H", 0.1667, 0.6667, 0.3436], ["H", 0.3333, 0.0, 0.3436], ["H", 0.1667, 0.1667, 0.3436], ["H", 0.3333, 0.5, 0.3436], ["H", 0.5, 0.8333, 0.3436], ["H", 0.5, 0.3333, 0.3436], ["H", 0.6667, 0.6667, 0.3436], ["H", 0.8333, 0.0, 0.3436], ["H", 0.6667, 0.1667, 0.3436], ["H", 0.8333, 0.5, 0.3436], ["H", 0.0, 0.8333, 0.3436], ["H", 0.0, 0.3333, 0.3436], ["Si", 0.9983, 0.4989, 0.9997], ["Si", 0.1724, 0.8352, 0.0004], ["Si", 0.9958, 0.9926, 0.0008], ["Si", 0.1686, 0.3379, 0.0009], ["Si", 0.3366, 0.6682, 0.9995], ["Si", 0.3278, 0.1642, 0.0005], ["Si", 0.4984, 0.4967, 0.9993], ["Si", 0.6679, 0.8322, 0.9988], ["Si", 0.5073, 0.0018, 0.0001], ["Si", 0.6636, 0.3286, 0.0003], ["Si", 0.8357, 0.6656, 0.9997], ["Si", 0.8385, 0.1664, 0.9996], ["C", 0.1673, 0.6649, 0.0132], ["C", 0.3379, 0.0016, 0.0135], ["C", 0.1626, 0.1657, 0.0139], ["C", 0.3364, 0.5022, 0.0139], ["C", 0.5022, 0.8328, 0.0134], ["C", 0.4977, 0.3307, 0.0136], ["C", 0.6676, 0.6653, 0.0124], ["C", 0.8315, 0.9973, 0.0139], ["C", 0.6712, 0.1672, 0.0138], ["C", 0.8318, 0.4978, 0.0131], ["C", 0.0023, 0.8296, 0.0141], ["C", 0.0007, 0.335, 0.0138], ["Si", 0.1666, 0.6659, 0.0551], ["Si", 0.3345, 0.0004, 0.0552], ["Si", 0.1656, 0.1665, 0.0553], ["Si", 0.3341, 0.5006, 0.0553], ["Si", 0.5005, 0.8331, 0.0551], ["Si", 0.4993, 0.3327, 0.0552], ["Si", 0.6668, 0.6666, 0.0548], ["Si", 0.8324, 0.9994, 0.0552], ["Si", 0.6676, 0.1666, 0.0553], ["Si", 0.8332, 0.4995, 0.0551], ["Si", 0.0003, 0.8322, 0.0554], ["Si", 0.9998, 0.3335, 0.0553], ["C", 0.1667, 0.5, 0.0691], ["C", 0.3333, 0.8333, 0.0691], ["C", 0.1667, 1.0, 0.0691], ["C", 0.3333, 0.3333, 0.0691], ["C", 0.5, 0.6667, 0.0691], ["C", 0.5, 0.1667, 0.0691], ["C", 0.6667, 0.5, 0.0691], ["C", 0.8333, 0.8333, 0.0691], ["C", 0.6667, 1.0, 0.0691], ["C", 0.8333, 0.3333, 0.0691], ["C", 0.0, 0.6667, 0.0691], ["C", 0.0, 0.1667, 0.0691], ["Si", 0.1667, 0.5, 0.1107], ["Si", 0.3333, 0.8333, 0.1107], ["Si", 0.1667, 1.0, 0.1107], ["Si", 0.3333, 0.3333, 0.1107], ["Si", 0.5, 0.6667, 0.1107], ["Si", 0.5, 0.1667, 0.1107], ["Si", 0.6667, 0.5, 0.1107], ["Si", 0.8333, 0.8333, 0.1107], ["Si", 0.6667, 1.0, 0.1107], ["Si", 0.8333, 0.3333, 0.1107], ["Si", 0.0, 0.6667, 0.1107], ["Si", 0.0, 0.1667, 0.1107], ["C", 0.1667, 0.6667, 0.1245], ["C", 0.3333, 0.0, 0.1245], ["C", 0.1667, 0.1667, 0.1245], ["C", 0.3333, 0.5, 0.1245], ["C", 0.5, 0.8333, 0.1245], ["C", 0.5, 0.3333, 0.1245], ["C", 0.6667, 0.6667, 0.1245], ["C", 0.8333, 0.0, 0.1245], ["C", 0.6667, 0.1667, 0.1245], ["C", 0.8333, 0.5, 0.1245], ["C", 0.0, 0.8333, 0.1245], ["C", 0.0, 0.3333, 0.1245], ["Si", 0.1667, 0.6667, 0.166], ["Si", 0.3333, 0.0, 0.166], ["Si", 0.1667, 0.1667, 0.166], ["Si", 0.3333, 0.5, 0.166], ["Si", 0.5, 0.8333, 0.166], ["Si", 0.5, 0.3333, 0.166], ["Si", 0.6667, 0.6667, 0.166], ["Si", 0.8333, 0.0, 0.166], ["Si", 0.6667, 0.1667, 0.166], ["Si", 0.8333, 0.5, 0.166], ["Si", 0.0, 0.8333, 0.166], ["Si", 0.0, 0.3333, 0.166], ["C", 1.0, 0.5, 0.1797], ["C", 0.1667, 0.8333, 0.1797], ["C", 0.0, 0.0, 0.1797], ["C", 0.1667, 0.3333, 0.1797], ["C", 0.3333, 0.6667, 0.1797], ["C", 0.3333, 0.1667, 0.1797], ["C", 0.5, 0.5, 0.1797], ["C", 0.6667, 0.8333, 0.1797], ["C", 0.5, 1.0, 0.1797], ["C", 0.6667, 0.3333, 0.1797], ["C", 0.8333, 0.6667, 0.1797], ["C", 0.8333, 0.1667, 0.1797], ["Si", 1.0, 0.5, 0.2214], ["Si", 0.1667, 0.8333, 0.2214], ["Si", 0.0, 0.0, 0.2214], ["Si", 0.1667, 0.3333, 0.2214], ["Si", 0.3333, 0.6667, 0.2214], ["Si", 0.3333, 0.1667, 0.2214], ["Si", 0.5, 0.5, 0.2214], ["Si", 0.6667, 0.8333, 0.2214], ["Si", 0.5, 1.0, 0.2214], ["Si", 0.6667, 0.3333, 0.2214], ["Si", 0.8333, 0.6667, 0.2214], ["Si", 0.8333, 0.1667, 0.2214], ["C", 0.1667, 0.6667, 0.2352], ["C", 0.3333, 0.0, 0.2352], ["C", 0.1667, 0.1667, 0.2352], ["C", 0.3333, 0.5, 0.2352], ["C", 0.5, 0.8333, 0.2352], ["C", 0.5, 0.3333, 0.2352], ["C", 0.6667, 0.6667, 0.2352], ["C", 0.8333, 0.0, 0.2352], ["C", 0.6667, 0.1667, 0.2352], ["C", 0.8333, 0.5, 0.2352], ["C", 0.0, 0.8333, 0.2352], ["C", 0.0, 0.3333, 0.2352], ["H", 0.1667, 0.6667, 0.2588], ["H", 0.3333, 0.0, 0.2588], ["H", 0.1667, 0.1667, 0.2588], ["H", 0.3333, 0.5, 0.2588], ["H", 0.5, 0.8333, 0.2588], ["H", 0.5, 0.3333, 0.2588], ["H", 0.6667, 0.6667, 0.2588], ["H", 0.8333, 0.0, 0.2588], ["H", 0.6667, 0.1667, 0.2588], ["H", 0.8333, 0.5, 0.2588], ["H", 0.0, 0.8333, 0.2588], ["H", 0.0, 0.3333, 0.2588], ["O", 0.8321, 0.1688, 0.638], ["O", 0.1555, 0.7113, 0.6939], ["O", 0.1379, 0.5957, 0.8105], ["O", 0.529, 0.8706, 0.6916], ["O", 0.6514, 0.3181, 0.9643], ["O", 0.8526, 0.6081, 0.8424], ["In", 0.5737, 0.4245, 0.6705], ["In", 0.1729, 0.5189, 0.9376], ["O", 0.6355, 0.6382, 0.6901], ["O", 0.4963, 0.863, 0.809], ["O", 0.4446, 0.6825, 0.746], ["O", 0.8367, 0.6605, 0.9626], ["In", 0.7812, 0.3832, 0.8246], ["O", 0.5086, 0.1041, 0.7593], ["O", 0.1734, 0.355, 0.9651], ["O", 0.2872, 0.4506, 0.7963], ["O", 0.0925, 0.93, 0.8529], ["In", 0.4638, 0.2738, 0.9356], ["O", 0.0553, 0.8745, 0.7918], ["In", 0.4774, 0.4361, 0.8044], ["La", 0.094, 0.1507, 0.9349], ["O", 0.7049, 0.7147, 0.8926], ["O", 0.4959, 0.5081, 0.6381], ["In", 0.677, 0.5086, 0.873], ["La", 0.1099, 0.6544, 0.8618], ["In", 0.202, 0.2226, 0.7658], ["O", 0.3417, 0.6771, 0.963], ["La", 0.0677, 0.7908, 0.7385], ["O", 0.6602, 0.83, 0.6384], ["O", 0.1962, 0.7058, 0.9136], ["In", 0.0659, 0.0485, 0.8197], ["O", 0.9821, 0.9704, 0.9659], ["O", 0.685, 0.4556, 0.794], ["O", 0.3997, 0.0287, 0.6983], ["O", 0.0699, 0.921, 0.9097], ["O", 0.341, 0.1689, 0.6382], ["O", 0.4687, 0.3976, 0.7536], ["O", 0.3286, 0.6828, 0.6379], ["O", 0.1562, 0.3518, 0.7395], ["La", 0.1808, 0.1053, 0.6732], ["In", 0.281, 0.3989, 0.8722], ["In", 0.3393, 0.8569, 0.6679], ["O", 0.3058, 0.1619, 0.9649], ["O", 0.9929, 0.5031, 0.9623], ["La", 0.5447, 0.7697, 0.8542], ["O", 0.6318, 0.4502, 0.9165], ["In", 0.3285, 0.6663, 0.7863], ["O", 0.2032, 0.074, 0.7364], ["O", 0.7558, 0.2153, 0.9076], ["O", 0.6614, 0.3342, 0.6403], ["O", 0.6202, 0.2981, 0.8564], ["In", 0.7107, 0.4782, 0.7472], ["In", 0.3745, 0.872, 0.9344], ["O", 0.8279, 0.6593, 0.6387], ["In", 0.3673, 0.4782, 0.7234], ["In", 0.6618, 0.6507, 0.938], ["O", 0.2846, 0.8132, 0.7608], ["In", 0.7388, 0.0379, 0.8037], ["O", 0.3701, 0.9673, 0.8542], ["O", 0.5453, 0.9015, 0.9034], ["O", 0.9192, 0.2888, 0.6942], ["O", 0.4904, 0.4912, 0.851], ["O", 0.0963, 0.2351, 0.8486], ["In", 0.4753, 0.9158, 0.734], ["O", 0.6689, 0.8279, 0.9617], ["In", 0.0252, 0.7405, 0.9345], ["O", 0.9854, 0.9883, 0.6389], ["La", 0.3441, 0.9865, 0.8005], ["O", 0.1898, 0.8435, 0.9645], ["La", 0.6795, 0.1571, 0.672], ["O", 0.7017, 0.9798, 0.7577], ["O", 0.0048, 0.1588, 0.7893], ["O", 0.2928, 0.5389, 0.6884], ["La", 0.9233, 0.3067, 0.7437], ["O", 0.4241, 0.0785, 0.913], ["In", 0.0051, 0.683, 0.6634], ["O", 0.8822, 0.0406, 0.9021], ["O", 0.6134, 0.6741, 0.801], ["O", 0.7217, 0.0746, 0.8491], ["O", 0.3091, 0.6053, 0.864], ["O", 0.4963, 0.4896, 0.963], ["In", 0.4822, 0.6723, 0.6657], ["O", 0.1598, 0.3133, 0.6398], ["In", 0.6566, 0.7673, 0.7581], ["In", 0.5718, 0.0978, 0.877], ["O", 0.8401, 0.2696, 0.7962], ["O", 0.6496, 0.3474, 0.7079], ["O", 0.5295, 0.0054, 0.9642], ["O", 0.0028, 0.5081, 0.6393], ["O", 0.8558, 0.1703, 0.9636], ["In", 0.9154, 0.2218, 0.8766], ["O", 0.1717, 0.8485, 0.6381], ["O", 0.4993, 0.0009, 0.6377], ["O", 0.1102, 0.3673, 0.9043], ["O", 0.8082, 0.7061, 0.7544], ["O", 0.379, 0.3172, 0.6953], ["In", 0.7125, 0.0182, 0.9342], ["O", 0.9235, 0.5207, 0.7451], ["O", 0.8344, 0.9002, 0.8315], ["O", 0.9126, 0.5758, 0.9027], ["O", 0.9807, 0.8421, 0.6908], ["In", 0.8068, 0.4017, 0.9315], ["In", 0.9044, 0.8837, 0.8775], ["In", 0.095, 0.4207, 0.6682], ["O", 0.3024, 0.1912, 0.8039], ["In", 0.0725, 0.369, 0.8144], ["O", 0.3053, 0.2482, 0.8992], ["In", 0.2608, 0.0424, 0.8822], ["In", 0.8361, 0.7181, 0.8053], ["O", 0.9573, 0.4017, 0.851], ["In", 0.8111, 0.8176, 0.6652], ["In", 0.4333, 0.1959, 0.7275]]}, "definitions": "The barrier for holes is the channel's valence edge less the insulator's, and that for electrons is the insulator's conduction edge less the channel's. By our own rule, the glass's valence edge passes over one filled level for every 20 anions, which in oxides usually puts it 0.2 to 0.7 eV under the highest, and with nitrogen can put it further. Its conduction edge passes over up to as many empty levels that are spread over fewer than ten atoms.", "run_times": ["r²SCAN and HSE06 on the channel's crystal (8 atoms): 8 s on 16 vCPUs (Intel Xeon).", "melt, quench and vibrations of the glass with PET-MAD, 6 runs (110 atoms): 834 to 1,153 s each on 4 vCPUs (Intel Xeon).", "r²SCAN relaxation of the glass in the DFT code, 6 runs (110 atoms): 163 to 472 s each on 16 vCPUs (AMD EPYC, Intel Xeon).", "levels of the glass in the DFT code, once with HSE06 and twice with dielectric-dependent PBE0, 6 runs (110 atoms): 335 to 518 s each on 16 vCPUs (AMD EPYC).", "melt and quench of the insulator on the channel with PET-MAD, 10 runs (280 atoms): 1,301 to 2,198 s each on 16 vCPUs (AMD EPYC).", "r²SCAN relaxation of the stack in the DFT code, 10 runs (376 atoms): 198 to 679 s each on 16 vCPUs (AMD EPYC, Intel Xeon)."]}